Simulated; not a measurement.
{"fragment": "AlH3(N(CH3)3)", "formula": "AlC3H12N", "covered_by": "Br*, 10 in the cell, or 7.2 a nm²", "face": "Al₃Ta(110)", "about": "Part of a network of reactions for the thermal atomic layer deposition of Al3Ta on itself. The slab was cut from the crystal at rev-vdW-DF2's lattice (a = 3.846, c = 8.550 Å), and is 8.1 Å thick, with its lowest 57% of atoms held and Al outermost. In rev-vdW-DF2 it had the lowest surface energy of 23 endings of 9 low-index faces that aren't polar, each in its smallest cell, at chemical potentials midway between those of the film's equilibria with its two neighbouring solids. In rev-vdW-DF2's tests of this slab with Cl, CO and an adatom, a finer k-mesh than the energies' moved an energy of adsorption by up to 0.01 eV (0.7%), a wider cell (where the site was the same) by 0.01 eV (0.6%), and more held layers by 0.04 eV (2.3%), where the percentages are of those energies' mean size.", "method": "Plane-wave PAW DFT in our DFT code. rev-vdW-DF2 made the structures and vibrations, from starts that learned potentials proposed, and r²SCAN+rVV10, optB88-vdW and RPBE are single points on those structures. optB88-vdW is close kin to rev-vdW-DF2, so their agreement shows little. RPBE has no dispersion, so it binds large fragments too weakly, to the slab and to each other. A star marks what is adsorbed. Energies are electronic, with no zero-point energy unless they say so. PET-MAD ran with D3 dispersion. The slab is Al66Ta18, with its lowest 48 atoms held, in a cell of 1.40 nm² by 30 Å, with a dipole correction. Its k-mesh is 2×2 shifted for structures and 3×3 for energies, which are extrapolated from a Gaussian smearing of 0.2 eV. Each energy had a search for lower electronic states. rev-vdW-DF2's also tested for a magnet, and the other methods have spin only where it found one. In a bond or a structure the slab's atoms are marked (s) and the layer's (l), and z is from the slab's highest atom under the layer alone. Atoms count as bonded within 1.22 times the sum of their covalent radii plus 0.1 Å, and hollows of different stacking aren't told apart. Wavenumbers are with the slab held still, so by the reduced mass the stretch of a bond to one of its atoms is too low, by up to about half where that atom is much the lighter. The layer is held still too, so the stretch of a heavy atom's bond to one of its light atoms can be several times too low. The layer's copies are spectators, and whatever the equation names is added to them. Every structure has that same count, which stay whole on the slab but are arranged anew, and its energy is taken against the layer alone, as its own search arranged it, which needn't be the lowest way. What is added can squeeze the spectators into the rest of a small cell, which can cost more than on a wide face at this coverage. Only a metal atom that is added, bare or in a complex, may bond to spectators, and not if one of its ligands is their like. Any other bond to one counts as another species, and so as another step. Whether such a layer would form, or last at a process's temperature, isn't tested here.", "the_layer_alone_in_rev-vdW-DF2": {"copies_by_their_bonds": {"Br to 2 Al": 8, "Br to 2 Al and 1 Ta": 1, "Br to 1 Al": 1}, "it_rebuilds_the_face": "It moves atoms of the slab by up to about 1.6 Å."}, "known_errors": ["Against 9 binding energies of H, O and small molecules on Ru, Rh and Ir, derived from measurements, the mean absolute error was 0.33 eV (29% of the mean size) in rev-vdW-DF2, 0.49 (43%) in r²SCAN+rVV10, 0.33 (29%) in optB88-vdW and 0.29 (25%) in RPBE. In rev-vdW-DF2, all of them were too strong. RPBE's error is mostly that of NH₃ and two alkanes, which it binds too weakly or not at all. In rev-vdW-DF2, 7 differences between them of over 0.2 eV (0.61 on average) were 25% off, and 100% had the right sign. So rev-vdW-DF2 missed our pass mark (0.2 eV and 25%, with differences under 50% off and 85% right in sign). Trends between faces are barely tested. No measured case had a halogen, a precursor or a large ligand, or was on Mo or a compound.", "In all 26 whole reactions that were checked against tabulated enthalpies (of metal halides, carbonyls and RuO₄), all four methods put the way from the gaseous precursor to the film too far uphill, by a mean 1.6 to 1.9 eV a molecule (47% to 57% of the mean size). Their spread doesn't show this error, and how it's shared among the steps is unknown.", "That check is of clean faces. Among spectators only two values were checked, water's binding among O on Ru and CO's barrier to burning among O on Rh (with 0.44 of a layer, against the measured 0.5), and the mean absolute error was 0.18 eV (20% of the mean size) in rev-vdW-DF2, 0.33 (37%) in r²SCAN+rVV10, 0.18 (21%) in optB88-vdW and 0.27 (30%) in RPBE. These are too few for a pass.", "A lower arrangement may exist. A fragment that is no step's reactant has seldom had such a start.", "Of 161 random states and tops on covered faces, a search twice as long from another seed found one lower by over 0.1 eV for 29 (18%), by 1.12 eV at most, and only a higher one for 25. It found one for 1 of the 2 that had none.", "In 14 random cases with no spin in the narrower cells, VASP's r²SCAN+rVV10 gave the saddles' heights over their two ends within 0.008 eV of this program's on average (1.0% of their mean size), and 0.04 eV at worst."], "search": "The learned potential PET-MAD relaxed 112 starts, and then 112 changes to the lowest. The starts brought the free molecule down onto the layer or into a hole in it, or took its poses from the clean face, so a lower form may lie behind a barrier. One more lay on top of the layer, with its bonds held until DFT took over. Some were set aside, as one of the slab's atoms left its site (24 starts); it broke up (3 starts). Another learned potential relaxed the lowest again. DFT relaxed 6 of the proposed structures.", "reaction": "AlH3(N(CH3)3)(g) → AlH3(N(CH3)3)*", "its_energy_eV": {"covered": {"rev-vdW-DF2": -1.09, "r²SCAN+rVV10": -1.29, "optB88-vdW": -1.24, "RPBE": 0.17, "range": "1.46 eV, 154% of their mean size (0.20 eV without RPBE)", "signs": "differ, but only by RPBE's"}, "clean": {"rev-vdW-DF2": -1.6, "r²SCAN+rVV10": -1.83, "optB88-vdW": -1.53, "RPBE": -0.76}}, "rise_from_the_clean_face_eV": {"rev-vdW-DF2": 0.5, "r²SCAN+rVV10": 0.53, "optB88-vdW": 0.29, "RPBE": 0.93, "range": "0.64 eV, 114% of their mean size (0.24 eV without RPBE)", "signs": "agree"}, "entrance": "PET-MAD pressed the molecule through the layer onto the slab and lifted it off in several ways, and DFT relaxed only the highest point of the lowest one or two, with the height of its centre held and springs that keep its bonds from stretching far, which can raise it. A point whose layer then moved by over 0.8 Å is passed over, so the easiest way in may be lower. It lay 1.7 Å from the slab, and at -0.17 eV against the free molecule in rev-vdW-DF2. So no clear barrier over the gas was seen, but the potential may hide one further in. In rev-vdW-DF2 it takes 0.9 eV/Å to hold it there, so it's on a steep slope, and the top lies elsewhere.", "in_rev-vdW-DF2": {"bonded": "H to 1 Al", "bonded_on_the_clean_face": "Al to 4 Al and 1 Ta; H to 1 Al (×3)", "bonds_to_the_slab_Å": {"H16–Al(s)": [1.81]}, "own_bonds_Å": {"Al1–N6": 2.04, "C2–N6": 1.49, "N6–C7": 1.49, "N6–C11": 1.49, "Al1–H15": 1.59, "Al1–H16": 1.72, "Al1–H17": 1.59}, "bader_charge_e": 0.02, "bader_charges_e": {"Al1": 2.23, "C2": 0.28, "N6": -1.14, "C7": 0.28, "C11": 0.28}, "work_function_eV": {"the_layer_alone": 5.25, "with_it": 4.23}, "wavenumbers_cm-1": "47 58 77 88 98 114 217 231 238 281 295 303 346 407 416 513 575 607 655 712 723 813 979 982 1036 1082 1088 1220 1226 1229 1390 1394 1426 1430 1431 1437 1453 1456 1462 1583 1874 1888 2933 2934 2938 3014 3022 3025 3045 3056 3060", "to_the_nearest_spectators_Å": ["H9–Br(l) 2.82", "H10–Br(l) 2.82", "Al1–Br(l) 3.39"], "structure_Å": "Al1 0.00 0.00 2.50; C2 -0.64 -1.06 5.04; H3 -1.64 -0.67 4.83; H4 -0.01 -0.24 5.42; H5 -0.70 -1.86 5.79; N6 -0.05 -1.58 3.78; C7 -0.91 -2.67 3.25; H8 -0.93 -3.52 3.95; H9 -1.93 -2.29 3.10; H10 -0.51 -3.02 2.29; C11 1.32 -2.11 4.06; H12 1.76 -2.50 3.14; H13 1.94 -1.29 4.44; H14 1.26 -2.91 4.81; H15 1.19 0.87 3.09; H16 0.33 -0.75 0.99; H17 -1.53 0.43 2.47; Al(s) 0.35 -0.87 -0.82; Br(l) -3.72 -1.30 1.16; Br(l) 1.58 -4.58 1.21; Br(l) -0.12 3.22 1.44"}, "notes": ["AlH3(N(CH3)3)* is bound differently on the clean face (Al to 4 Al and 1 Ta; H to 1 Al (×3)), so the two faces' values are of unlike states."], "notes_on_the_results": {"doubts": ["AlH3(N(CH3)3)*, with the layer, moves an atom of the slab by about 1.83 Å, so it doesn't simply lie on the face as that was cut."]}, "run_times": ["a search for a fragment's layers with the learned potential PET-MAD (100 atoms): 2,437 s on 16 vCPUs (AMD EPYC).", "anneals by molecular dynamics, and relaxations with a learned potential, and not DFT (94 atoms): 85 s on one shared H100.", "relaxations with a learned potential, and not DFT, 2 runs (94 to 111 atoms): 1 to 2 s each on one shared H100.", "rev-vdW-DF2 relaxation of a slab in our DFT code, 11 runs (94 to 111 atoms): 61 to 697 s each on 16 vCPUs (AMD EPYC, Intel Xeon).", "rev-vdW-DF2 single point on a slab in our DFT code, with a search for lower electronic states, 8 runs (94 to 111 atoms): 32 to 649 s each on 16 vCPUs (AMD EPYC, Intel Xeon).", "a search for a fragment's poses with the learned potential PET-MAD (101 atoms): 1,610 s on 16 vCPUs (AMD EPYC).", "a search for a fragment's poses among spectators with the learned potential PET-MAD (111 atoms): 1,659 s on 16 vCPUs (AMD EPYC).", "r²SCAN+rVV10 single point on a slab in our DFT code, with a search for lower electronic states, 4 runs (94 to 111 atoms): 181 to 473 s each on 16 vCPUs (AMD EPYC, Intel Xeon).", "optB88-vdW single point on a slab in our DFT code, with a search for lower electronic states, 4 runs (94 to 111 atoms): 72 to 110 s each on 16 vCPUs (AMD EPYC, Intel Xeon).", "RPBE single point on a slab in our DFT code, with a search for lower electronic states, 4 runs (94 to 111 atoms): 51 to 76 s each on 16 vCPUs (AMD EPYC, Intel Xeon).", "rev-vdW-DF2 force constants of an adsorbate by finite differences in our DFT code, 3 runs (111 atoms): 482 to 965 s each on 16 vCPUs (AMD EPYC).", "rev-vdW-DF2 relaxation with a molecule's height held in our DFT code, with the learned potential PET-MAD choosing the steps, 2 runs (111 atoms): 104 to 289 s each on 16 vCPUs (Intel Xeon)."]}